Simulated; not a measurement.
{"material": "amorphous Ta₀.₆Ti₀.₄O₂.₃ on monolayer MoTe₂", "family": "amorphous insulators on monolayer channels", "design": {"channel": "MoTe2", "host": "Ta", "guest": "Ti", "share": 0.4, "nitrogen": 0}, "what": "one periodic stack of amorphous Ta₀.₆Ti₀.₄O₂.₃ and monolayer MoTe₂, with two interfaces", "formula": "Mo12Ta24Ti16H8O96Te24", "method": "A stack is periodic, with one perfect trigonal prismatic sheet of 12 formula units between the two faces of a film of the insulator. The film was melted and quenched alone by the learned potential PET-MAD, with every mass set to 25 u, and four hydrogens on each face, which extra anions balance (two H₂O in an oxide). Restraints kept it within 21 Å, the anions apart, and each hydrogen on an anion near its face. That potential, with D3's dispersion, laid the sheet on the film and set the stack's height. Then r²SCAN+rVV10 relaxed its atoms for up to about eight steps at Γ, and r²SCAN at one other k-point lined up the sheet and the film's middle by the potentials at their atoms. The insulator's edges are medians over 6 cells of the glass alone, which PET-MAD quenched and r²SCAN relaxed. They are from PBE0 with 1/ε∞ of exact exchange, in one snapshot of PET-MAD's zero-point and 300 K vibrations. The sheet is cut from the 2H crystal, as r²SCAN+rVV10 relaxes that. Its edges are the free sheet's in HSE06, each moved as spin–orbit coupling moves r²SCAN's. The code is our DFT code, but for the crystal, the spin–orbit shifts and the glass's ε∞, which are VASP's.", "check_against_measurements": {"summary": "This method failed its check, against 20 barriers for holes by photoemission on MoS₂ and WS₂ of one or more layers. A change of insulator was 1.31 eV off (root mean square), where 0.5 was allowed and predicting no change gives 1.28. The values were 1.0 eV off, and the worst, one each of TiO₂ and ZnO, 2.5 eV. Three changes of channel on silica were 0.95 eV off, against 0.57. Six conduction edges by internal photoemission were from 0.4 eV too low to 1.4 eV too high. These figures are from before hydrogen was tethered to the anions in the melt. The channel's gap, which the barrier for electrons subtracts, is unchecked, as are the density, the permittivity and the bonds.", "properties": {}}, "caveats": ["The barriers rest on the dipoles of the film's faces, which the potential and the assumed amount of hydrogen set, and the standard errors leave that out. The potential feels no long-range field, and nothing keeps a film unpolarised. So a stack's barriers are for the film's middle, between faces whose own can differ by 2 eV. An insulator that is grown on a sheet may meet it quite differently, and its screening of the sheet's gap isn't included.", "A stack has a gap if r²SCAN gives it over 0.3 eV at its one k-point. The others are averaged in, and the mean is unsound if they are the majority.", "By our own rule, a cell is partly crystallised if its cations' strongest Bragg peak is over half a perfect crystal's. Glassy ones have 0.15 to 0.4 of it, and some lie between.", "The hybrid's gaps of these glasses can miss those of real films by about 2 eV either way. Silica's is 9.9 eV against a measured 8.9 (Afanas'ev and Stesmans, 2000).", "The quick quench leaves defects in some films, such as molecules of water, or silicon with under four anions."], "this_stack": {"electron_barrier_ev": 0.195, "hole_barrier_ev": 3.734, "r2scan_gap_at_one_k_point_ev": 0.814}, "mean_of_all_stacks": {"electron_barrier_ev": 0.236, "hole_barrier_ev": 3.693, "percent_with_a_gap": 93.75}, "partly_crystallised": false, "strongest_bragg_peak_of_the_cations": 0.233, "closest_pair_across_without_hydrogen": {"atoms": "Te–O", "angstrom": 2.94}, "hydrogens_on_no_anion": 0, "oxygens_with_two_or_more_hydrogens": 0, "quench_ps": 14.7, "structure_from_learned_potential": {"lattice_angstrom": [[12.271, 0.0, 0.0], [-6.135, 10.627, 0.0], [0.0, 0.0, 25.999]], "sites_fractional": [["Mo", 0.1701, 0.6292, 0.0645], ["Te", 0.8356, 0.2953, 0.9969], ["Te", 0.839, 0.2985, 0.1351], ["Mo", 0.337, 0.9611, 0.0669], ["Te", 0.0028, 0.6303, 0.9959], ["Te", 0.0048, 0.6311, 0.1341], ["Mo", 0.1709, 0.1296, 0.066], ["Te", 0.8375, 0.7968, 0.9961], ["Te", 0.8372, 0.7961, 0.1346], ["Mo", 0.3372, 0.4628, 0.0654], ["Te", 0.0045, 0.1295, 0.9968], ["Te", 0.0033, 0.1305, 0.1344], ["Mo", 0.5042, 0.796, 0.0653], ["Te", 0.1707, 0.4619, 0.9957], ["Te", 0.1708, 0.4641, 0.1342], ["Mo", 0.504, 0.2952, 0.0664], ["Te", 0.1725, 0.964, 0.9967], ["Te", 0.1707, 0.9623, 0.1353], ["Mo", 0.6712, 0.63, 0.0652], ["Te", 0.3383, 0.2953, 0.9967], ["Te", 0.3371, 0.2966, 0.1349], ["Mo", 0.8374, 0.9626, 0.0659], ["Te", 0.504, 0.6291, 0.996], ["Te", 0.5042, 0.6297, 0.1343], ["Mo", 0.6715, 0.1286, 0.0675], ["Te", 0.3377, 0.797, 0.9962], ["Te", 0.3361, 0.7927, 0.1341], ["Mo", 0.8371, 0.464, 0.0655], ["Te", 0.5048, 0.1261, 0.9993], ["Te", 0.5033, 0.1279, 0.1363], ["Mo", 0.0042, 0.7977, 0.0654], ["Te", 0.6691, 0.4612, 0.9963], ["Te", 0.671, 0.464, 0.1347], ["Mo", 0.0043, 0.2971, 0.0654], ["Te", 0.6715, 0.964, 0.997], ["Te", 0.67, 0.9605, 0.1358], ["O", 0.4021, 0.6622, 0.6135], ["Ta", 0.3932, 0.1454, 0.4877], ["O", 0.9618, 0.9358, 0.4959], ["O", 0.3844, 0.4612, 0.812], ["O", 0.2183, 0.1946, 0.6574], ["O", 0.6001, 0.3749, 0.7097], ["O", 0.4746, 0.692, 0.4291], ["O", 0.2613, 0.9975, 0.6156], ["Ti", 0.0749, 0.4053, 0.7025], ["O", 0.6942, 0.482, 0.5562], ["Ti", 0.508, 0.4066, 0.7545], ["O", 0.0499, 0.1592, 0.4564], ["O", 0.4646, 0.4993, 0.6987], ["O", 0.4568, 0.1057, 0.7707], ["O", 0.4365, 0.6861, 0.7501], ["Ta", 0.3685, 0.9352, 0.5997], ["Ti", 0.0088, 0.9418, 0.3046], ["O", 0.3913, 0.4641, 0.4481], ["O", 0.8202, 0.0467, 0.6581], ["O", 0.91, 0.7336, 0.7627], ["O", 0.2726, 0.7275, 0.4412], ["O", 0.0115, 0.9543, 0.7079], ["O", 0.5402, 0.9136, 0.3788], ["O", 0.6474, 0.7741, 0.3684], ["O", 0.8395, 0.7473, 0.5716], ["O", 0.1052, 0.3279, 0.8297], ["O", 0.7137, 0.6197, 0.6589], ["O", 0.1514, 0.7486, 0.7474], ["O", 0.8726, 0.8035, 0.3257], ["O", 0.0562, 0.5479, 0.6761], ["Ti", 0.7951, 0.2538, 0.4749], ["Ti", 0.9558, 0.2011, 0.7955], ["Ta", 0.4552, 0.8873, 0.2995], ["O", 0.9527, 0.5988, 0.5661], ["O", 0.3704, 0.4148, 0.6088], ["Ta", 0.4304, 0.2027, 0.8488], ["O", 0.8221, 0.0266, 0.3955], ["O", 0.1637, 0.9553, 0.3088], ["Ti", 0.5955, 0.0373, 0.5239], ["O", 0.2102, 0.4424, 0.6526], ["Ta", 0.9857, 0.9522, 0.7796], ["O", 0.4234, 0.0245, 0.5373], ["O", 0.9568, 0.307, 0.6433], ["Ta", 0.3544, 0.3296, 0.3979], ["O", 0.7347, 0.9058, 0.5711], ["O", 0.953, 0.125, 0.5574], ["O", 0.3434, 0.2845, 0.7443], ["O", 0.3464, 0.1858, 0.3578], ["Ta", 0.2898, 0.697, 0.7759], ["Ta", 0.5426, 0.627, 0.4861], ["O", 0.297, 0.565, 0.3727], ["O", 0.61, 0.5875, 0.77], ["O", 0.5523, 0.35, 0.812], ["Ta", 0.154, 0.0264, 0.6611], ["Ta", 0.8936, 0.9182, 0.5608], ["O", 0.4526, 0.727, 0.2987], ["Ti", 0.765, 0.7026, 0.8072], ["O", 0.8685, 0.86, 0.8332], ["O", 0.1368, 0.9726, 0.409], ["O", 0.2448, 0.9996, 0.7172], ["O", 0.1186, 0.9328, 0.8033], ["O", 0.4639, 0.4832, 0.3504], ["Ti", 0.1199, 0.0411, 0.4669], ["O", 0.6825, 0.2005, 0.7087], ["Ta", 0.2813, 0.5775, 0.4443], ["Ta", 0.4793, 0.6434, 0.3553], ["O", 0.3833, 0.8768, 0.7511], ["O", 0.6203, 0.0244, 0.286], ["O", 0.1288, 0.4378, 0.4634], ["Ta", 0.992, 0.1788, 0.384], ["Ta", 0.984, 0.6578, 0.7241], ["O", 0.916, 0.2585, 0.4333], ["O", 0.6309, 0.5423, 0.4707], ["O", 0.2355, 0.784, 0.8306], ["Ti", 0.3061, 0.3668, 0.6763], ["Ti", 0.471, 0.6316, 0.809], ["O", 0.7453, 0.799, 0.74], ["O", 0.7964, 0.4452, 0.6416], ["O", 0.6275, 0.9672, 0.7427], ["O", 0.3381, 0.0207, 0.8485], ["O", 0.9921, 0.9621, 0.2358], ["O", 0.5744, 0.66, 0.556], ["Ti", 0.269, 0.0169, 0.3633], ["O", 0.6799, 0.7967, 0.4714], ["O", 0.5034, 0.3025, 0.4379], ["Ta", 0.8582, 0.1638, 0.6053], ["Ti", 0.743, 0.3725, 0.7018], ["O", 0.0246, 0.9731, 0.6086], ["O", 0.6112, 0.1829, 0.4898], ["Ta", 0.0807, 0.6141, 0.6084], ["Ta", 0.5375, 0.0486, 0.725], ["O", 0.9868, 0.2905, 0.3356], ["O", 0.5147, 0.9032, 0.4718], ["Ta", 0.6317, 0.3918, 0.4909], ["O", 0.1922, 0.29, 0.3821], ["O", 0.3814, 0.8914, 0.2426], ["Ta", 0.2306, 0.3036, 0.8003], ["O", 0.2249, 0.0307, 0.513], ["O", 0.8664, 0.4927, 0.7446], ["O", 0.2937, 0.2306, 0.8509], ["O", 0.4881, 0.2766, 0.5344], ["O", 0.1765, 0.3354, 0.7316], ["O", 0.9044, 0.2961, 0.5312], ["Ta", 0.8072, 0.592, 0.6029], ["O", 0.8395, 0.1694, 0.8446], ["O", 0.9478, 0.3002, 0.7461], ["Ti", 0.4011, 0.8881, 0.4219], ["O", 0.6233, 0.7954, 0.6633], ["Ta", 0.0427, 0.2802, 0.5022], ["O", 0.9771, 0.6994, 0.6551], ["O", 0.362, 0.5915, 0.5133], ["O", 0.0801, 0.1274, 0.7966], ["Ta", 0.6667, 0.9096, 0.4243], ["O", 0.1418, 0.5268, 0.574], ["O", 0.6265, 0.7283, 0.8449], ["O", 0.3448, 0.9068, 0.3495], ["O", 0.2808, 0.2014, 0.4561], ["O", 0.171, 0.5407, 0.754], ["O", 0.6997, 0.1282, 0.5803], ["O", 0.1796, 0.3416, 0.5436], ["O", 0.0148, 0.0761, 0.3376], ["O", 0.5038, 0.8927, 0.5765], ["O", 0.4984, 0.2445, 0.91], ["O", 0.7291, 0.0652, 0.4787], ["O", 0.8708, 0.0364, 0.7628], ["O", 0.7803, 0.3986, 0.4665], ["O", 0.3554, 0.6638, 0.8383], ["Ta", 0.2948, 0.5039, 0.584], ["O", 0.7593, 0.585, 0.8494], ["O", 0.2318, 0.7701, 0.6035], ["Ti", 0.7481, 0.9425, 0.7145], ["O", 0.4693, 0.0072, 0.6587], ["O", 0.3796, 0.0252, 0.4323], ["Ti", 0.5675, 0.786, 0.5961], ["Ta", 0.2735, 0.9418, 0.7823], ["Ti", 0.6196, 0.6574, 0.6981], ["H", 0.0526, 0.3335, 0.3106], ["H", 0.0723, 0.0112, 0.219], ["H", 0.6385, 0.0662, 0.2533], ["H", 0.795, 0.7894, 0.3424], ["H", 0.2827, 0.8088, 0.8623], ["H", 0.8561, 0.2303, 0.8713], ["H", 0.6639, 0.8125, 0.8588], ["H", 0.6973, 0.4964, 0.8444]]}, "structure_after_r2scan": {"lattice_angstrom": [[12.271, 0.0, 0.0], [-6.135, 10.627, 0.0], [0.0, 0.0, 25.999]], "sites_fractional": [["Mo", 0.172, 0.5703, 0.0558], ["Te", 0.8375, 0.2379, 0.9874], ["Te", 0.8389, 0.2382, 0.1247], ["Mo", 0.3363, 0.9019, 0.0575], ["Te", 0.0052, 0.572, 0.9868], ["Te", 0.0055, 0.5718, 0.1249], ["Mo", 0.1732, 0.0706, 0.0557], ["Te", 0.8384, 0.7381, 0.9865], ["Te", 0.8381, 0.7381, 0.1254], ["Mo", 0.337, 0.4033, 0.0558], ["Te", 0.0058, 0.071, 0.9866], ["Te", 0.0061, 0.0718, 0.1238], ["Mo", 0.5044, 0.7379, 0.0557], ["Te", 0.172, 0.4045, 0.9859], ["Te", 0.1716, 0.4042, 0.1252], ["Mo", 0.5064, 0.238, 0.0563], ["Te", 0.1725, 0.9038, 0.9868], ["Te", 0.1704, 0.9043, 0.1262], ["Mo", 0.6722, 0.5717, 0.0561], ["Te", 0.3402, 0.2375, 0.9869], ["Te", 0.3387, 0.2375, 0.125], ["Mo", 0.8376, 0.9036, 0.0558], ["Te", 0.5043, 0.5701, 0.9868], ["Te", 0.5041, 0.5709, 0.1248], ["Mo", 0.6718, 0.069, 0.0563], ["Te", 0.3372, 0.7384, 0.9869], ["Te", 0.3379, 0.7354, 0.1258], ["Mo", 0.838, 0.4054, 0.056], ["Te", 0.503, 0.0673, 0.9884], ["Te", 0.5056, 0.0702, 0.1257], ["Mo", 0.005, 0.7389, 0.0561], ["Te", 0.6717, 0.4053, 0.987], ["Te", 0.6723, 0.4054, 0.1255], ["Mo", 0.0063, 0.2391, 0.0555], ["Te", 0.6716, 0.9036, 0.9864], ["Te", 0.6712, 0.9028, 0.1254], ["O", 0.4078, 0.6862, 0.6149], ["Ta", 0.3934, 0.1634, 0.4897], ["O", 0.9621, 0.9549, 0.499], ["O", 0.391, 0.4755, 0.8095], ["O", 0.225, 0.2168, 0.6598], ["O", 0.6038, 0.3967, 0.7119], ["O", 0.4771, 0.7056, 0.4304], ["O", 0.2741, 0.0244, 0.6183], ["Ti", 0.0856, 0.4277, 0.7077], ["O", 0.6918, 0.5048, 0.5585], ["Ti", 0.5176, 0.4354, 0.7579], ["O", 0.0455, 0.1751, 0.4605], ["O", 0.4726, 0.5304, 0.7023], ["O", 0.5181, 0.1558, 0.7803], ["O", 0.4542, 0.7185, 0.759], ["Ta", 0.373, 0.9523, 0.6004], ["Ti", 0.9996, 0.9434, 0.3141], ["O", 0.3869, 0.4814, 0.4499], ["O", 0.8259, 0.0703, 0.6576], ["O", 0.8946, 0.731, 0.7642], ["O", 0.2862, 0.7567, 0.448], ["O", 0.0209, 0.963, 0.708], ["O", 0.5123, 0.8888, 0.3723], ["O", 0.6417, 0.7769, 0.3647], ["O", 0.8478, 0.7731, 0.576], ["O", 0.1229, 0.3405, 0.8331], ["O", 0.7166, 0.6423, 0.661], ["O", 0.139, 0.7552, 0.751], ["O", 0.8879, 0.8026, 0.3464], ["O", 0.0593, 0.5677, 0.6787], ["Ti", 0.8066, 0.2876, 0.4809], ["Ti", 0.9719, 0.226, 0.8008], ["Ta", 0.4159, 0.8706, 0.2958], ["O", 0.9531, 0.6156, 0.5681], ["O", 0.3806, 0.4393, 0.612], ["Ta", 0.4572, 0.2129, 0.8409], ["O", 0.8045, 0.0439, 0.4002], ["O", 0.1614, 0.9759, 0.3107], ["Ti", 0.6094, 0.0688, 0.5273], ["O", 0.2172, 0.4633, 0.655], ["Ta", 0.9588, 0.959, 0.7747], ["O", 0.428, 0.0451, 0.5377], ["O", 0.9603, 0.3294, 0.6487], ["Ta", 0.3442, 0.3439, 0.4004], ["O", 0.7397, 0.9271, 0.5735], ["O", 0.9589, 0.1512, 0.5614], ["O", 0.3555, 0.3061, 0.7432], ["O", 0.3412, 0.2056, 0.3603], ["Ta", 0.3012, 0.7198, 0.7814], ["Ta", 0.5448, 0.6437, 0.488], ["O", 0.2904, 0.5854, 0.3768], ["O", 0.6266, 0.6195, 0.7722], ["O", 0.5625, 0.3856, 0.8155], ["Ta", 0.1651, 0.0496, 0.6629], ["Ta", 0.9008, 0.9438, 0.5646], ["O", 0.4358, 0.7198, 0.2949], ["Ti", 0.7688, 0.7065, 0.8173], ["O", 0.8637, 0.8701, 0.835], ["O", 0.1383, 0.987, 0.412], ["O", 0.2569, 0.027, 0.7232], ["O", 0.09, 0.9321, 0.8038], ["O", 0.4454, 0.4893, 0.3498], ["Ti", 0.1201, 0.0582, 0.4692], ["O", 0.6783, 0.2084, 0.6994], ["Ta", 0.2835, 0.5994, 0.4494], ["Ta", 0.4634, 0.6497, 0.3541], ["O", 0.38, 0.8977, 0.757], ["O", 0.5635, 0.0101, 0.2703], ["O", 0.1328, 0.462, 0.4692], ["Ta", 0.9835, 0.1925, 0.388], ["Ta", 0.974, 0.6606, 0.7249], ["O", 0.9235, 0.2855, 0.4378], ["O", 0.6287, 0.5571, 0.4717], ["O", 0.2249, 0.7846, 0.8353], ["Ti", 0.3148, 0.3896, 0.6798], ["Ti", 0.4729, 0.6448, 0.8167], ["O", 0.7725, 0.8408, 0.7381], ["O", 0.7959, 0.465, 0.6428], ["O", 0.6298, 0.9876, 0.7468], ["O", 0.3297, 0.0319, 0.839], ["O", 0.9476, 0.9438, 0.2496], ["O", 0.5811, 0.6831, 0.5576], ["Ti", 0.2667, 0.0358, 0.3648], ["O", 0.6818, 0.8121, 0.4707], ["O", 0.5008, 0.3199, 0.4412], ["Ta", 0.861, 0.1953, 0.6073], ["Ti", 0.7376, 0.3797, 0.7007], ["O", 0.0374, 0.0023, 0.6101], ["O", 0.6208, 0.2147, 0.4925], ["Ta", 0.0821, 0.6328, 0.6108], ["Ta", 0.5376, 0.0638, 0.7287], ["O", 0.963, 0.2852, 0.3356], ["O", 0.5461, 0.9486, 0.4623], ["Ta", 0.6308, 0.4074, 0.4942], ["O", 0.1813, 0.3056, 0.3856], ["O", 0.3062, 0.8347, 0.2475], ["Ta", 0.2402, 0.3046, 0.8016], ["O", 0.2242, 0.0456, 0.5147], ["O", 0.8614, 0.4943, 0.7451], ["O", 0.3145, 0.2432, 0.8482], ["O", 0.4864, 0.2912, 0.5378], ["O", 0.1838, 0.3528, 0.7333], ["O", 0.9179, 0.3297, 0.5379], ["Ta", 0.8097, 0.6128, 0.6045], ["O", 0.8563, 0.1859, 0.8497], ["O", 0.9618, 0.3282, 0.7526], ["Ti", 0.4062, 0.9105, 0.4207], ["O", 0.6259, 0.8193, 0.6666], ["Ta", 0.0466, 0.2987, 0.5073], ["O", 0.9751, 0.7148, 0.657], ["O", 0.3685, 0.6132, 0.5164], ["O", 0.0816, 0.1367, 0.7943], ["Ta", 0.6536, 0.8996, 0.4164], ["O", 0.1473, 0.5474, 0.5778], ["O", 0.6252, 0.7222, 0.8557], ["O", 0.3388, 0.9249, 0.3511], ["O", 0.277, 0.2192, 0.4595], ["O", 0.1896, 0.567, 0.7536], ["O", 0.6977, 0.1581, 0.5883], ["O", 0.1896, 0.3639, 0.5454], ["O", 0.0033, 0.0778, 0.349], ["O", 0.5117, 0.9144, 0.5736], ["O", 0.5358, 0.2237, 0.8977], ["O", 0.7555, 0.1157, 0.4966], ["O", 0.8777, 0.0659, 0.7612], ["O", 0.7876, 0.4305, 0.4725], ["O", 0.3546, 0.6728, 0.8439], ["Ta", 0.3004, 0.5242, 0.5876], ["O", 0.7783, 0.5973, 0.8595], ["O", 0.2313, 0.7909, 0.6039], ["Ti", 0.7498, 0.9701, 0.7132], ["O", 0.4618, 0.0063, 0.6621], ["O", 0.3864, 0.0499, 0.433], ["Ti", 0.5732, 0.8084, 0.5973], ["Ta", 0.2344, 0.9331, 0.7848], ["Ti", 0.6295, 0.6845, 0.7016], ["H", 0.9904, 0.3049, 0.3006], ["H", 0.002, 0.9833, 0.2204], ["H", 0.5705, 0.046, 0.2366], ["H", 0.7989, 0.774, 0.3505], ["H", 0.2652, 0.8082, 0.8686], ["H", 0.8582, 0.2156, 0.8844], ["H", 0.6528, 0.7883, 0.8812], ["H", 0.7129, 0.5099, 0.8537]]}, "definitions": "The barrier for holes is the channel's valence edge less the insulator's, and that for electrons is the insulator's conduction edge less the channel's. By our own rule, the glass's valence edge passes over one filled level for every 20 anions, which in oxides usually puts it 0.2 to 0.7 eV under the highest, and with nitrogen can put it further. Its conduction edge passes over up to as many empty levels that are spread over fewer than ten atoms.", "run_times": ["r²SCAN and HSE06 on the channel in our DFT code, 2 runs (3 to 12 atoms): 17 to 235 s each on 16 vCPUs (AMD EPYC, Intel Xeon).", "melt, quench and vibrations of the glass with PET-MAD, 6 runs (99 atoms): 1,526 to 2,087 s each on 4 vCPUs (AMD EPYC).", "r²SCAN relaxation of the glass in our DFT code, 6 runs (99 atoms): 142 to 1,364 s each on 16 vCPUs (AMD EPYC, Intel Xeon).", "levels of the glass in our DFT code, once with HSE06 and twice with dielectric-dependent PBE0, 6 runs (99 atoms): 264 to 452 s each on 16 vCPUs (AMD EPYC, Intel Xeon).", "melt and quench of the film with PET-MAD, 16 runs (144 atoms): 1,067 to 2,737 s each on 4 vCPUs (AMD EPYC, Intel Xeon).", "relaxation of the sheet on the film with PET-MAD and D3, 16 runs (180 atoms): 475 to 878 s each on 4 vCPUs (AMD EPYC).", "r²SCAN+rVV10 relaxation of the stack in our DFT code, 16 runs (180 atoms): 129 to 225 s each on 16 vCPUs (AMD EPYC, Intel Xeon)."]}